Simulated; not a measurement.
{"formula": "TaNiAl", "space_group": "Amm2", "property": "relaxed structure and formation energy", "method": {"name": "r²SCAN", "program": "dft", "known_error": "On magnetic metals in our tests, it missed measured formation enthalpies by 0.08 eV per atom and volumes by 2% on average. Its competing phases and elements may have used any of our builds. Put on one zero, their energies agreed within 0.13 meV per atom in nine of ten, but about one magnetic run in fifty ended in another state."}, "notes": ["A learned potential took the relaxation's first steps, and DFT finished it. No distortion of lower symmetry was looked for, except any that an order of spins or orbitals brings, so the crystal may be unstable against one.", "The values with spin–orbit coupling rest on a further run, with no atom moved and the spins started along c. All the others leave it out.", "The hull is built from a list of measured and predicted phases of these elements, in the same method. Most of those were relaxed by a learned potential and then loosely by DFT, which in a few left the potential's cell as it was.", "In our tests the cohesive energies of 22 transition metals missed by 0.4 eV per atom on average, and a compound carries its elements' errors in proportion.", "The states at the Fermi level are averaged over about 0.1 eV.", "A label such as Ta1 counts that element's sites, in the structure's order.", "The formation energy is relative to bcc Ta, ferromagnetic fcc Ni and fcc Al.", "The relaxed crystal is itself among the listed phases, one from the Materials Project."], "caution": "Some of these results are doubtful; see the notes after them.", "structure": {"cell": {"a": 7.958, "b": 4.99, "c": 8.407}, "sites": [["Ta", "4c", 0.1784, 0, 0], ["Ta", "4c", 0.3033, 0, 0.3286], ["Ni", "2a", 0, 0, 0.4927], ["Ni", "2b", 0.5, 0, 0.8236], ["Ni", "4d", 0, 0.2407, 0.2496], ["Al", "4c", 0.2374, 0, 0.6701], ["Al", "4e", 0.5, 0.2427, 0.0697]], "relaxed_in": "r²SCAN", "before_relaxation": {"source": "a calculated one from the Materials Project", "space_group": "Amm2", "cell": {"a": 7.989, "b": 5.012, "c": 8.465}, "sites": [["Ta", "4c", 0.1798, 0, 0], ["Ta", "4c", 0.3007, 0, 0.33], ["Ni", "2a", 0, 0, 0.4923], ["Ni", "2b", 0.5, 0, 0.8254], ["Ni", "4d", 0, 0.2406, 0.2494], ["Al", "4c", 0.2381, 0, 0.6704], ["Al", "4e", 0.5, 0.2423, 0.0709]]}}, "values": {"formation_energy_eV_per_atom": -0.455, "energy_above_hull_meV_per_atom": 34, "cohesive_energy_eV_per_atom": 5.86, "band_gap_eV": 0.0, "states_at_fermi_level_per_eV_per_atom": 0.77, "unenhanced_sommerfeld_coefficient_mJ_per_K2_per_mol_of_atoms": 1.81, "density_g_per_cm3": 10.61, "volume_Å3_per_atom": 13.91, "magnetic_order": "antiferromagnetic", "kind_of_order_is_decided_in_this_method": false, "net_moment_μB_per_formula_unit": 0.0, "formation_energy_with_spin_orbit_eV_per_atom": -0.457, "band_gap_with_spin_orbit_eV": 0.0, "states_at_fermi_level_with_spin_orbit_per_eV_per_atom": 0.78, "dimensions_of_bonding": 3, "is_polar": true, "nearest_neighbours_Å": {"Ni–Ni": 2.37, "Ni–Al": 2.39, "Ta–Ni": 2.78}, "neighbours": {"Ta1": "7 Ni at 2.80 to 2.96 Å, 5 Al (1 at 2.81, 2 at 2.89 and 2 at 2.91 Å) and 4 Ta (1 at 2.84, 1 at 2.94 and 2 at 3.05 Å)", "Ta2": "5 Ni (3 at 2.78 and 2 at 2.95 Å), 7 Al at 2.86 to 2.94 Å and 4 Ta (1 at 2.94, 2 at 3.05 and 1 at 3.13 Å)", "Ni1": "4 Ni (2 at 2.37 and 2 at 2.52 Å), 2 Al at 2.41 Å and 6 Ta (2 at 2.78 and 4 at 2.87 Å) [icosahedron]", "Ni2": "6 Al (2 at 2.40, 2 at 2.46 and 2 at 2.49 Å) and 6 Ta (4 at 2.95 and 2 at 2.96 Å) [icosahedron]", "Ni3": "4 Ni at 2.37 to 2.59 Å, 2 Al at 2.39 Å and 6 Ta (2 at 2.78, 2 at 2.80 and 2 at 2.85 Å) [icosahedron]", "Al1": "4 Ni (2 at 2.39, 1 at 2.41 and 1 at 2.46 Å), 2 Al at 2.59 Å and 6 Ta at 2.81 to 2.92 Å [icosahedron]", "Al2": "2 Ni at 2.40 and 2.49 Å, 4 Al (1 at 2.42, 1 at 2.57 and 2 at 2.59 Å) and 6 Ta (2 at 2.86, 2 at 2.89 and 2 at 2.94 Å) [icosahedron]"}, "lowest_mixture_of_other_formulas": [{"formula": "NiAl", "space_group": "Pm-3m", "share_of_atoms": 0.333, "formation_energy_eV_per_atom": -0.676, "structure_is_from": "the Materials Project"}, {"formula": "Ta2Ni", "space_group": "I4/mcm", "share_of_atoms": 0.333, "formation_energy_eV_per_atom": -0.253, "structure_is_from": "the Materials Project"}, {"formula": "Ta2NiAl3", "space_group": "P6_3/mmc", "share_of_atoms": 0.333, "formation_energy_eV_per_atom": -0.532, "structure_is_from": "Alexandria"}], "energy_above_that_mixture_meV_per_atom": 32}, "notes_on_the_results": {"notes": ["The crystal lies 34 meV per atom above another structure of this formula, one from Alexandria in space group Imma. That structure has a formation energy of −0.489 eV per atom and 13.8 Å³ per atom, and is listed with 6 atoms in its primitive cell. On its own mesh of k-points, that structure's gap is zero in r²SCAN.", "The magnetic order is undecided, since the lowest states are too close to rank with confidence. DFT often gives a metal weak moments that the real one lacks, so this one's may not be real."]}, "run_times": {"relaxation_and_ground_state": ["The learned potential PET-OMat, first guess at the structure, which DFT may not use (12 atoms): 7 s on 4 vCPUs (Intel Xeon).", "r²SCAN single point, 6 runs: from 16 s (12 atoms, 180 k-points, light settings) to 8.3 min (24 atoms, 300 k-points, spin-polarised) on 4 vCPUs, summing to 10 min.", "r²SCAN single point, 10 runs (spin-polarised): from 25 s to 45 s (both of those: 24 atoms, 90 k-points, light settings) on 16 vCPUs (AMD EPYC), summing to 5.3 min.", "r²SCAN relaxation (12 atoms, 256 k-points, spin-polarised, 4 steps): 5 s on one H100 GPU.", "r²SCAN relaxation (12 atoms, 256 k-points, 5 steps): 24 s on 4 vCPUs (AMD EPYC 9R45).", "r²SCAN single point, 3 runs (12 atoms, 180 k-points, spin-polarised, light settings): 66 s to 2.3 min each on 4 vCPUs, summing to 5.5 min.", "r²SCAN single point, 8 runs (spin-polarised, light settings): from 28 s to 2.9 min (both of those: 12 atoms, 180 k-points) on 16 vCPUs (AMD EPYC), summing to 11 min.", "r²SCAN single point with band energies (24 atoms, 300 k-points, bands at 146 k-points, spin-polarised): 3.0 min on 16 vCPUs (Intel Xeon).", "r²SCAN single point with density of states (24 atoms, 60 k-points, 480-point k-mesh for the density of states, spin-polarised): 2.2 min on 4 vCPUs (Intel Xeon 6975P-C).", "r²SCAN+SOC single point with density of states (24 atoms, 60 k-points, 480-point k-mesh for the density of states): 19 min on 16 vCPUs (Intel Xeon).", "Together these used 11 vCPU-hours and 5 s of an H100."]}}